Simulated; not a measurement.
{"formula": "CuP2O6", "space_group": "C2/c", "property": "lattice thermal conductivity", "of": {"temperature_K": 300}, "method": {"name": "the phonons' Boltzmann equation with three-phonon, four-phonon and isotope scattering but none by spins, and wave-like tunnelling between branches, on forces from r²SCAN", "program": "The DFT code, and phono3py 4.13, with our own scripts for the force constants, the four-phonon rates and the isotopes' scattering", "known_error": "In our test of r²SCAN near 300 K on 44 crystals that are bonded in three dimensions, it lay typically 13% above single crystals' measured values and 50% above polycrystals', and one in ten was off by a factor of 2. None of those was a metal or a magnet, or held hydrogen. Our first tests had four-phonon rates from the quartic constants alone. With this record's method, on r²SCAN's or r²SCAN+rVV10's forces from the DFT code, 68 crystals' conductivities near 300 K lay a median of 12% above their measured values, and missed them by a factor of 1.3 on average. Most of those have no molecular ion."}, "notes": ["The conductivity is a mean over directions, for the perfect lattice as it is at 0 K, whether or not that survives to this temperature.", "The force constants were fitted to the forces in 70 randomly displaced supercells, with Born charges found by perturbation theory with PBEsol+U, on the crystal as relaxed in that, with a U of 7 eV on Cu.", "The strongest bonds set the cubic forces' share, which says little of a loosely held atom.", "The carriers' medians are weighted by the heat that each mode carries, and that of the free path needn't be the product of the other two. These medians follow whichever modes still carry the heat, so more scattering can raise them.", "The carriers' speed along a direction is only its part that way, and the figures that name no direction are of the mean.", "Branches are counted from the lowest at each wavevector.", "The phonons' mesh has 150 wavevectors, and a listed mode's share of the heat is that of all its equivalent wavevectors together. The modes nearest Γ also stand for the longer waves that the mesh misses, so their shares, and those of the lowest frequencies, depend on the mesh. The four-phonon rates are sampled at random, so the lifetime and share of a mode that is scattered mostly that way can be far off.", "Tunnelling between branches is in the conductivity, and is left out of the shares of the heat and of the medians.", "The grains' walls are taken to scatter every phonon. The values by axis within one grain have the bulk crystal's tunnelling.", "An element's sites are numbered in the order in which the structure lists them.", "The heat capacity and the diffusivity too are the vibrations' alone.", "Wavevectors q are in the reciprocal axes of the conventional cell.", "The remaining notes are on the crystal's structure and ground state.", "r²SCAN can choose the wrong magnetic order, or give one to a crystal that really has none."], "caution": "The crystal's structure or ground state is in some doubt; see the notes after the results.", "structure": {"cell": {"a": 12.777, "b": 8.054, "c": 9.526, "beta": 118.61}, "sites": [["Cu", "4c", 0.25, 0.25, 0], ["Cu", "4e", 0, 0.5544, 0.25], ["P", "8f", 0.0113, 0.2432, 0.4769], ["P", "8f", 0.1865, 0.0052, 0.1959], ["O", "8f", 0.0364, 0.2674, 0.9078], ["O", "8f", 0.0451, 0.3882, 0.4127], ["O", "8f", 0.0823, 0.1329, 0.1685], ["O", "8f", 0.125, 0.1245, 0.5528], ["O", "8f", 0.2196, 0.4078, 0.8284], ["O", "8f", 0.2263, 0.0705, 0.8542]], "relaxed_in": "r²SCAN", "starting_structure": "a measured one from the Crystallography Open Database"}, "values": {"conductivity_W_per_m_K": 1.7, "conductivity_by_axis_W_per_m_K": {"a": 1.0, "b": 1.9, "c": 2.0}, "principal_conductivities_W_per_m_K": [0.95, 1.9, 2.1], "isotopically_pure_conductivity_W_per_m_K": 1.7, "conductivity_in_100_nm_grains_W_per_m_K": 1.5, "conductivity_by_axis_within_one_100_nm_grain_W_per_m_K": {"a": 0.94, "b": 1.8, "c": 1.9}, "frequency_below_which_heat_is_carried_in_100_nm_grains_cm-1": {"50%": 85, "90%": 298}, "percent_of_heat_by_the_lowest_three_branches_in_100_nm_grains": 38, "lattice_thermal_diffusivity_mm2_per_s": 0.76, "isochoric_heat_capacity_MJ_per_m3_K": 2.2, "heat_carriers": {"median_free_path_nm": 3.5, "median_speed_km_per_s": 1.9, "median_lifetime_ps": 2.1, "percent_of_heat_capacity_that_carries_half_the_heat": 3.1}, "heat_carriers_along_the_best_direction": {"median_speed_km_per_s": 1.6, "median_lifetime_ps": 2.1, "percent_of_heat_capacity_that_carries_half_the_heat": 1.9}, "heat_carriers_along_the_worst_direction": {"median_speed_km_per_s": 1.2, "median_lifetime_ps": 2.4, "percent_of_heat_capacity_that_carries_half_the_heat": 0.86}, "frequency_below_which_heat_is_carried_cm-1": {"50%": 76, "90%": 277}, "percent_of_heat_by_frequency_cm-1": {"0 to 50": 36, "50 to 100": 23, "100 to 150": 13, "150 to 200": 9, "200 to 250": 8, "250 to 300": 2, "300 to 350": 2, "350 to 400": 1, "400 to 450": 1, "450 to 500": 0, "over 500": 5}, "percent_of_heat_by_branch": {"1": 17, "2": 19, "3": 8, "4": 3, "5": 6, "6": 3, "7 to 108": 45}, "modes_that_carry_the_most_heat": [{"branch": 2, "at": "q = (1/3, 0, −1/5)", "equivalent_wavevectors": 2, "frequency_cm-1": 32, "speed_km_per_s": 3.8, "lifetime_ps": 13, "percent_of_heat": 4.0}, {"branch": 1, "at": "q = (0, 1/5, 0)", "equivalent_wavevectors": 2, "frequency_cm-1": 22, "speed_km_per_s": 2.7, "lifetime_ps": 16, "percent_of_heat": 2.5}, {"branch": 1, "at": "q = (0, 1/5, 1/5)", "equivalent_wavevectors": 4, "frequency_cm-1": 31, "speed_km_per_s": 2.8, "lifetime_ps": 9.3, "percent_of_heat": 2.4}, {"branch": 2, "at": "q = (0, 1/5, 0)", "equivalent_wavevectors": 2, "frequency_cm-1": 35, "speed_km_per_s": 3.9, "lifetime_ps": 7.2, "percent_of_heat": 2.3}, {"branch": 3, "at": "q = (1/3, 0, −1/5)", "equivalent_wavevectors": 2, "frequency_cm-1": 43, "speed_km_per_s": 4.8, "lifetime_ps": 4.5, "percent_of_heat": 2.3}, {"branch": 1, "at": "q = (0, 0, 1/5)", "equivalent_wavevectors": 2, "frequency_cm-1": 21, "speed_km_per_s": 2.8, "lifetime_ps": 16, "percent_of_heat": 2.2}, {"branch": 2, "at": "q = (1/3, 1/5, −1/5)", "equivalent_wavevectors": 4, "frequency_cm-1": 39, "speed_km_per_s": 3.1, "lifetime_ps": 6.3, "percent_of_heat": 2.1}, {"branch": 2, "at": "q = (0, 0, 1/5)", "equivalent_wavevectors": 2, "frequency_cm-1": 34, "speed_km_per_s": 4.1, "lifetime_ps": 6.7, "percent_of_heat": 2.1}], "heat_capacity_weighted_anharmonic_linewidth_percent_of_frequency": 2.6, "cubic_forces_at_classical_thermal_displacements_percent_of_harmonic": 13, "four_phonon_percent_of_heat_carrying_phonons_scattering": 26, "tunnelling_percent_of_conductivity": 31}, "ground_state": {"method": "r²SCAN", "program": "dft", "energy_above_hull_meV_per_atom": 0, "magnetic_order": "antiferromagnetic", "kind_of_order_is_decided_in_this_method": false}, "notes_on_the_results": {"notes": ["The isotopes' scattering is by Tamura's formula, with each atom's density of modes from our own sum over 9,259 wavevectors, in place of phono3py's widths.", "The four-phonon rates are our own sum of the golden rule. Beside the quartic constants, their amplitude has the cubic ones in second order, which cancel much of the quartic term where stiff bonds swing.", "Resonances, which the three-phonon rates already count, are subtracted from the four-phonon ones, and a rate that then falls below zero is set to zero.", "The direction of the lowest principal value lies 14° from the normal to b and c.", "The forces are those of the antiferromagnetic state that was calculated, at 0 K. Its spins then have less symmetry than the crystal, so the fit averages the force constants over their domains, and misses the harmonic forces by 0.8%. Heat that the spins carry is left out, and so is their scattering of phonons. That scattering would lower the lattice's part, above all where the spins are disordered. In our test at 300 K, MnF₂, MnO and MnTe, and NiO and Fe₂O₃ with a U, came out at 0.7 to 1.4 times their measured conductivities, but Cr₂O₃ at 3.4 times.", "The conductivity along a may not be converged, since the mesh of phonons has no more wavevectors along a than the coarser one that checks it.", "The conductivity would be 31% higher without four-phonon scattering, and unchanged in the relaxation-time approximation.", "Our own correction for the longest sound waves, which phono3py's mesh samples poorly, gives 9% of the conductivity.", "Tunnelling isn't calculated again for the mean values without four-phonon scattering, with one isotope of each element and in grains, but is held at 0.51 W/(m K).", "By the fitted force constants, the lowest optical mode at Γ is 58 cm⁻¹, with 90% of its kinetic energy on O (34% on O4 and 31% on O3); and the lowest mode of the waves that double the cell, at the zone-boundary point q = (1, 0, 0), is 29 cm⁻¹, with 74% of its kinetic energy on O (28% on O4 and 26% on O3) and 24% on Cu (14% on Cu1). Under 40 cm⁻¹ the fit can be off by tens of cm⁻¹, and can hide a weak instability.", "A separate calculation of its harmonic spectrum, by frozen waves, found no imaginary mode at its own wavevectors.", "The remaining notes are on the crystal's structure and ground state.", "The magnetic order is undecided, since the lowest states are too close to rank with confidence.", "The gap depends on the order: in r²SCAN and on the same k-points, another state, with a net moment of 0.5 μB per formula unit, has a gap that is 0.06 eV narrower.", "Without a U, the gap in r²SCAN of a compound with moments on an open d shell can be several times too narrow."]}, "run_times": {"this_property": ["Drawing of randomly displaced supercells: 6 s on 4 vCPUs (Intel Xeon).", "r²SCAN single point, 74 runs (spin-polarised): from 25 s (108 atoms, 4 k-points) to 2.9 min (180 atoms, 9 k-points) on 16 vCPUs (AMD EPYC), summing to 91 min.", "PBEsol+U single point, 3 runs (36 atoms, spin-polarised): from 23 s (24 k-points) to 83 s (100 k-points) on 16 vCPUs (AMD EPYC), summing to 2.2 min.", "PBEsol+U search for the lowest filling of the orbitals (36 atoms, 9 k-points, spin-polarised, light settings): 46 s on 4 vCPUs (AMD EPYC).", "PBEsol+U relaxation (36 atoms, 24 k-points, spin-polarised, 8 steps): 52 s on 16 vCPUs (AMD EPYC).", "PBEsol+U single point with band energies, 2 runs (36 atoms, 100 k-points, spin-polarised): 2.8 min (bands at 108 k-points) and 3.0 min (bands at 125 k-points) on 16 vCPUs (AMD EPYC).", "PBEsol+U DFPT permittivity and Born charges with their ground state (36 atoms, 45 k-points, 96-point k-mesh for the field's response in a reduced basis, spin-polarised): 13 min on 16 vCPUs (AMD EPYC).", "phono3py and our own script, phonon Boltzmann transport with three-phonon scattering and randomly sampled four-phonon processes, after a fit of force constants to given forces (36 atoms, 150 three-phonon q-points): 19 min on 16 vCPUs (AMD EPYC).", "Together these used 35 vCPU-hours."]}}